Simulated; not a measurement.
{"formula": "ZnF2", "space_group": "P4_2/mnm", "property": "an insulator's onset of absorption, refractive index and limiting solar efficiency", "method": {"name": "an absorption spectrum, starting from the crystal as relaxed in r²SCAN", "program": "dft", "settings": {"gap": "own", "wavelength": 589, "thickness": 500}, "run_in": "r²SCAN", "by_quantity": ["optical gap: r²SCAN with independent particles and r²SCAN's gap, where absorption reaches 1 per μm", "birefringence: r²SCAN with independent particles and r²SCAN's gap, at 589 nm; in size", "birefringence: r²SCAN with independent particles and r²SCAN's gap, at long wavelengths; in size", "electronic permittivity: r²SCAN with independent particles and r²SCAN's gap; a mean over directions", "refractive index: r²SCAN with independent particles and r²SCAN's gap, at 589 nm; a mean over directions", "refractive index: r²SCAN with independent particles and r²SCAN's gap, at long wavelengths; a mean over directions"], "in_general": "Direct transitions are summed as independent particles, usually on r²SCAN's bands, and all are moved by one shift, to the chosen method's least direct gap. Excitons, local fields, phonons and spin–orbit coupling are left out. Abbe numbers are typically a quarter too high, and absorption near the edge is often only half the measured. The DFT code gives the shifted dielectric function and the gap's transitions, from few k-points, since it interpolates by k·p theory. Our own scripts work out the absorption, indices, Kane energy and a film's limiting efficiency under NREL's ASTM G173 spectrum."}, "values": {"photon_energy_at_which_absorption_reaches_1_per_μm_in_eV": "5.53 (1.25 eV above the gap)", "height_of_the_onset_of_absorption_above_the_band_gap_in_eV": 1.25, "Kane_energy_of_the_transition_across_the_least_direct_gap_in_eV": 0.0, "spread_of_the_onset_of_absorption_between_polarisations_in_eV": 0.19, "absorption_coefficient_at_589_nm_in_per_μm": 0, "limiting_solar_efficiency_of_a_film_500_nm_thick_in_%": 0, "refractive_index_at_589_nm": 1.57, "refractive_index_at_589_nm_if_that_lies_below_the_direct_gap": 1.57, "long-wave_refractive_index_by_independent_particles": 1.55, "electronic_permittivity_by_independent_particles": 2.42, "birefringence_at_589_nm": 0.028, "birefringence_at_589_nm_if_that_lies_below_the_direct_gap": 0.028, "long-wave_birefringence_by_independent_particles": 0.027, "Abbe_number": 56.5}, "structure": {"cell": {"a": 4.704, "c": 3.126}, "sites": [["Zn", "2a", 0, 0, 0], ["F", "4f", 0.3032, 0.3032, 0]], "relaxed_in": "r²SCAN", "starting_structure": "a measured one from the Crystallography Open Database"}, "notes_on_the_results": {"notes": ["Optical spectrum by independent particles, in the DFT code with r²SCAN, without excitons, local fields, phonons or spin–orbit coupling. The least direct gap is the same as in r²SCAN, 4.28 eV. That is also its band gap.", "The transition across r²SCAN's least direct gap, at Γ, is forbidden or nearly so: its Kane energy 2|p|²/m is under 0.01 eV. The first one at that point whose mean Kane energy is 1 eV or more lies 1.66 eV higher.", "Averaged over polarisations, absorption reaches 1 per μm (10⁴ cm⁻¹) at 5.53 eV, which is 1.25 eV above the band gap of 4.28 eV, and 10 per μm at 6.41 eV. At 589 nm (2.10 eV) there is none. Direct absorption that is under 1 per μm, but can still matter in a thick piece, begins at the least direct gap of 4.28 eV.", "Some polarisation reaches 1 per μm at 5.43 eV, and at 5.62 eV all of them do, a spread of 0.19 eV. By axis, it is first reached at 5.62 eV across c and 5.43 eV along c.", "Up to 11 eV, the mean ε₂ has a peak of 1.4 at 9.6 eV.", "With the ions held, the mean permittivity is 2.42 in the static limit, for a long-wave index of 1.55 and a birefringence of 0.027. At 589 nm the mean refractive index is 1.57 (1.56 across c and 1.59 along c), with a birefringence of 0.028. The mean index rises by 0.0101 from 656 to 486 nm, for an Abbe number of 56.5.", "So wide a gap takes little sunlight: a film 500 nm thick would have a limiting efficiency of 0.0%."]}, "run_times": {"this_calculation": ["r²SCAN single point with independent-particle optics, 2 runs (6 atoms, 216 k-points): 7 s (1 k-point for the optics, 11 empty bands) and 34 s (17 empty bands) on 4 vCPUs."]}}